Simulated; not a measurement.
{"formula": "CrCl2", "space_group": "Pnnm", "property": "relaxed structure and ground state", "method": {"name": "revPBE+D3", "program": "dft", "in_general": "The crystal is relaxed with density functional theory in a plane-wave PAW code, using revPBE+D3, with spin. That is revPBE, a GGA functional, with the D3(BJ) correction for dispersion forces. DFT starts from a learned potential's guess (PET-MAD or PET-OMat) where that lies near the starting structure, and from the starting structure too where the guess goes far. A few collinear magnetic orders are tried wherever a moment survives, and the relaxation keeps the starting symmetry unless such an order lowers it. All this is at 0 K, for perfectly ordered crystals, without zero-point energy, spin–orbit coupling or a Hubbard U."}, "caution": "Some of these results are doubtful; see the notes after them.", "structure": {"cell": {"a": 5.726, "b": 6.408, "c": 3.403}, "sites": [["Cr", "2a", 0, 0, 0], ["Cl", "4g", 0.2588, 0.3582, 0]], "relaxed_in": "revPBE+D3", "starting_structure": "a measured one from the Crystallography Open Database", "before_relaxation": {"space_group": "Pnnm", "cell": {"a": 5.957, "b": 6.621, "c": 3.48}, "sites": [["Cr", "2a", 0, 0, 0], ["Cl", "4g", 0.27, 0.359, 0]]}}, "values": {"volume_Å3_per_atom": 20.81, "density_g_per_cm3": 3.27, "formation_energy_eV_per_atom": -1.118, "band_gap_eV": 0.68, "least_direct_gap_eV": 0.71, "magnetic_order": "antiferromagnetic", "net_spin_moment_μB_per_formula_unit": 0.0, "largest_atomic_spin_moment_μB": 3.3}, "measured": ["Measured at an unlisted temperature: a = 5.957 Å, b = 6.621 Å and c = 3.480 Å (Tracy et al., Acta Crystallographica 14, 927, 1961; COD 2310476). The relaxed volume is 9.0% smaller. In the measured cell, the relaxed fractional coordinates put every atom within 0.07 Å of its measured place."], "notes_on_the_results": {"notes": ["Relaxed CrCl₂: space group Pnnm, 6 atoms in the primitive cell, 20.81 Å³ per atom, 3.27 g/cm³", "Neighbours: Cr has 6 Cl (4 at 2.37 and 2 at 2.73 Å) [CrCl₆ octahedron, uneven bonds]. Cl has 3 Cr (2 at 2.37 and 1 at 2.73 Å, the nearest two 92° apart). The shortest Cr–Cr distance is 3.40 Å.", "Formation energy: −1.118 eV per atom, from antiferromagnetic bcc Cr (space group Im-3m) and Cl₂ molecules.", "D3's coefficients for Cr aren't steady in this crystal. As its lengths go from 85% to 102%, their change moves D3's energy by 210 meV per atom, by the program s-dftd3. In our tests of HSE06+D3, crystals in which it moved by over 8 meV per atom typically came out 2% larger in volume than in r²SCAN+rVV10, and others 3% smaller. So this cell and its energy may be false.", "Magnetism: antiferromagnetic, with no net moment. Spins are opposed in all of the Cr–Cr pairs at 3.40 Å and in half at 4.62 Å. The spins form (001) layers 1.7 Å apart, two up and two down. The moments within atomic spheres, whose radii are about 0.4 of each atom's shortest bond and so grow with it, are Cr ±3.30 μB.", "This is the lowest state found from 14 collinear starts. On the structure relaxed from parallel spins, rougher runs with fewer k-points give the states these energies in meV per Cr, by the share of Cr–Cr pairs that are opposed: all at 3.53 Å, all at 5.68 Å and all at 6.21 Å, −4.4; this order (all at 3.53 Å, none at 5.68 Å and none at 6.21 Å), −0.8; parallel, 0; all at 3.53 Å, half at 5.68 Å and all at 6.21 Å, +0.2. With each relaxed and with the full k-points, this state lies 28 meV per Cr below parallel spins. The order that is lowest in the list ends 0.4 meV per Cr above this one. The list leaves out further states, from +2.0 up. In the list, the state at 0 is a metal.", "This order shifts atoms by up to 0.05 Å, which is averaged out in the structure above.", "Band gap (revPBE+D3): 0.68 eV, indirect. The least direct gap is 0.71 eV. That is in the zone of the magnetic cell, which is twice as large as the crystal's primitive cell and folds its bands."], "on_the_method": {"caveats": ["D3's coefficients for Cr aren't steady in this crystal. As its lengths go from 85% to 102%, their change moves D3's energy by 210 meV per atom, by the program s-dftd3. In our tests of HSE06+D3, crystals in which it moved by over 8 meV per atom typically came out 2% larger in volume than in r²SCAN+rVV10, and others 3% smaller. So this cell and its energy may be false.", "D3's coefficients change steeply with this crystal's size, which may have given it a false cell, energy, modulus or magnetic order."]}}, "run_times": {"this_calculation": ["revPBE+D3 single point, 19 runs (spin-polarised): from 4 s (6 atoms, 60 k-points) to 13 s (12 atoms, 192 k-points) on 4 vCPUs (AMD EPYC), summing to 2.0 min.", "revPBE+D3 single point, 8 runs (spin-polarised): from 9 s (24 atoms, 40 k-points, light settings) to 20 s (24 atoms, 96 k-points) on 16 vCPUs, summing to 99 s.", "revPBE+D3 relaxation (6 atoms, 60 k-points, spin-polarised, 8 steps): 8 s on 4 vCPUs (AMD EPYC).", "revPBE+D3 relaxation, 6 runs (spin-polarised): from 8 s (12 atoms, 72 k-points, 6 steps) to 31 s (24 atoms, 40 k-points, 6 steps) on 16 vCPUs, summing to 92 s.", "revPBE+D3 single point with band energies (12 atoms, 192 k-points, bands at 114 k-points, spin-polarised): 28 s on 16 vCPUs (Intel Xeon).", "revPBE+D3 single point with band energies (12 atoms, 192 k-points, bands at 21 k-points, spin-polarised): 16 s on 4 vCPUs (AMD EPYC).", "s-dftd3, D3 dispersion energies at several volumes (6 atoms): 1 s on 4 vCPUs (AMD EPYC).", "Together these used 68 vCPU-minutes."]}}